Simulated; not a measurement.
{"formula": "Ba3SnN", "space_group": "P6_3/mmc", "property": "a calculation that gave no result", "of": {"calculation": "magnetocrystalline anisotropy", "settings": {"functional": "r2SCAN", "self-consistent": false}}, "method": {"name": "magnetocrystalline anisotropy, for the crystal as relaxed in r²SCAN+rVV10", "program": "dft"}, "caution": "The crystal's structure or ground state is in some doubt; see the notes after the results.", "structure": {"cell": {"a": 7.641, "c": 6.657}, "sites": [["Ba", "6h", 0.8417, 0.6834, 0.25], ["Sn", "2c", "1/3", "2/3", 0.25], ["N", "2a", 0, 0, 0]], "relaxed_in": "r²SCAN+rVV10", "starting_structure": "a calculated one, made by putting other elements into a structure from the Materials Project or the Crystallography Open Database and relaxing it with the learned potential PET-OMat"}, "ground_state": {"method": "r²SCAN+rVV10", "program": "dft", "energy_above_hull_meV_per_atom": 13, "magnetic_order": "ferromagnetic"}, "notes_on_the_results": {"notes": ["The anisotropy is not settled, since the spins' response to spin–orbit coupling could not be solved.", "The remaining notes are on the crystal's structure and ground state.", "DFT often gives a metal weak moments that the real one lacks, so this one's may not be real."]}, "run_times": {"this_calculation": ["r²SCAN single point with force-theorem magnetic anisotropy, stopped by an error (10 atoms, 150 k-points, spin-polarised): 46 s on 16 vCPUs (AMD EPYC)."]}}